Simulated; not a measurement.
{"formula": "C12H10Br2CdN4S2", "space_group": "C2/c", "property": "Bader charges", "method": {"name": "r²SCAN+rVV10, with Bader's analysis of the density", "program": "our DFT code", "known_error": "In our tests on over 100 crystals, our DFT code's and VASP's mean charges of an element differed by 0.01 e in the median, and by about 0.3 e at most, in perchlorates, where our DFT code's match a calculation with all the electrons."}, "notes": ["Sites are numbered by element in the order of the structure's list, and are given only where an element's atoms differ by 0.05 e or more.", "A Bader charge is not an oxidation state: in a salt it's usually smaller, and in an alloy it also counts how the atoms share the space.", "Our own script averages the atoms' charges, and gives any maximum of the density on a bond between two like atoms of a non-metal or metalloid to those atoms.", "The remaining notes are on the crystal's structure and ground state.", "The gap in r²SCAN+rVV10 is typically 20 to 30% too narrow, by our tests."], "values": {"mean_charges_e": {"Cd": 1.06, "C": 0.27, "N": -1.37, "H": 0.23, "S": 0.12, "Br": -0.64}, "charges_of_unlike_sites_e": {"C1": -0.01, "C2": -0.01, "C3": 0.48, "C4": 0.52, "C5": 0.01, "C6": 0.03, "C7": 0.55, "H1": 0.54, "H2": 0.5, "H3": 0.18, "H4": 0.17, "H5": 0.13, "H6": 0.12}, "mean_basin_volumes_Å3": {"Cd": 17.1, "C": 10.3, "N": 16.9, "H": 4.6, "S": 26.9, "Br": 35.4}}, "structure": {"cell": {"a": 11.811, "b": 18.169, "c": 7.158, "beta": 99.22}, "sites": [["Cd", "4e", 0, 0.0511, 0.25], ["C", "4e", 0, 0.5498, 0.25], ["C", "4e", 0, 0.6309, 0.25], ["C", "8f", 0.097, 0.4345, 0.2298], ["C", "8f", 0.0999, 0.2541, 0.7999], ["C", "8f", 0.099, 0.4896, 0.7279], ["C", "8f", 0.1023, 0.3298, 0.8001], ["C", "8f", 0.1411, 0.2124, 0.3209], ["N", "4e", 0, 0.3992, 0.25], ["N", "4e", 0, 0.781, 0.25], ["N", "8f", 0.1317, 0.267, 0.2325], ["H", "4e", 0, 0.3422, 0.25], ["H", "4e", 0, 0.8375, 0.25], ["H", "8f", 0.1698, 0.4001, 0.2156], ["H", "8f", 0.1753, 0.2202, 0.8366], ["H", "8f", 0.1778, 0.4624, 0.7074], ["H", "8f", 0.1835, 0.3573, 0.8439], ["S", "8f", 0.1568, 0.1361, 0.4459], ["Br", "8f", 0.1319, 0.0595, 0.948]], "relaxed_in": "r²SCAN+rVV10", "starting_structure": "a measured one from the Crystallography Open Database"}, "ground_state": {"method": "r²SCAN+rVV10", "program": "our DFT code", "energy_above_hull_meV_per_atom": 236, "magnetic_order": "none"}, "run_times": {"this_property": ["Our DFT code, r²SCAN+rVV10 single point with Bader charges (62 atoms, 60 k-points): 53 s on 16 vCPUs (AMD EPYC)."]}}